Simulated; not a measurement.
{"formula": "LiCuCO3", "space_group": "Ibca", "property": "orbital make-up of the electronic states", "method": {"name": "r²SCAN, with Löwdin's projections of the states", "program": "our DFT code", "known_error": "In our tests on 61 crystals, our DFT code and VASP agreed within 0.05 eV on a centre and 1 point on a share nine times in ten, but another choice of orbitals often changes a share by 10 to 60% of itself, and typically moves a centre by 0.1 eV, or by 0.3 for an early metal's d and 0.7 for a metal's p."}, "notes": ["Our DFT code projects the states on free atoms' orbitals, made orthogonal by Löwdin's method, and our own script averages over energy, so counts and shares are approximate.", "A shell's centre is the mean energy of the middle 80% of its filled states, over all its element's atoms, and its marks are the means around their 10% and 90% points. Its count includes its share of the bonds, so a formally empty shell has one too.", "What a shell has below the lowest energy that is counted, as in the 2s bands of N, O and F, is left out, so its count can be short.", "Energies are from the valence-band top, and states are counted down to −12 eV. A shell may have gaps between its marks, so its centre is a mean and needn't be a level. Weight in a distant band can pull a mark far out, and the centre too.", "The shares of the highest filled and the lowest empty state are means over any states that are degenerate with them. Those within 0.3 eV can differ, since a flatter band nearby can outweigh that state.", "The remaining notes are on the crystal's structure and ground state.", "r²SCAN binds monovalent Cu in oxides too weakly against divalent Cu and the metal, by about 0.1 eV for each Cu atom in our test against measurement. So it makes Cu₂O unstable against CuO and Cu, though the real one is stable.", "r²SCAN puts Cu's and Ag's filled d levels too high, so such a compound's gap is typically 0.8 to 1.5 eV too narrow, and can close."], "caution": "Some of these results are doubtful; see the notes after them.", "values": {"filled_shells": {"Cu 3d": {"electrons_per_atom": 9.7, "centre_eV": -1.59, "lower_mark_eV": -3.3, "upper_mark_eV": -0.8}, "C 2p": {"electrons_per_atom": 1.4, "centre_eV": -7.97, "lower_mark_eV": -9.0, "upper_mark_eV": -6.4}, "O 2p": {"electrons_per_atom": 4.9, "centre_eV": -5.32, "lower_mark_eV": -9.4, "upper_mark_eV": -2.5}}, "shares_within_0.3_eV_of_the_valence_band_top_percent": {"Cu 3d": 73, "O 2p": 17, "the rest": 10}, "shares_within_0.3_eV_of_the_conduction_band_bottom_percent": {"Cu 3d": 18, "O 2p": 16, "C 2p": 6, "the rest": 61}, "shares_of_the_highest_filled_state_percent": {"Cu 3d": 74, "O 2p": 17, "the rest": 8}, "shares_of_the_lowest_empty_state_percent": {"Cu 3d": 26, "O 2p": 13, "the rest": 61}}, "structure": {"cell": {"a": 5.44, "b": 5.627, "c": 16.625}, "sites": [["Li", "8c", 0.2456, 0, 0.25], ["Cu", "8d", 0.25, 0.1363, 0], ["C", "8e", 0, 0.25, 0.1422], ["O", "8e", 0, 0.25, 0.2207], ["O", "16f", 0.1674, 0.1289, 0.1075]], "relaxed_in": "r²SCAN", "starting_structure": "a calculated one from the Materials Project"}, "ground_state": {"method": "r²SCAN", "program": "our DFT code", "energy_above_hull_meV_per_atom": 56, "magnetic_order": "none"}, "notes_on_the_results": {"notes": ["The rest of the states lies in shells that aren't named, such as most elements' outer s, or in no orbital, as between the atoms. At the conduction-band bottom it is so large that the named shells are a poor description. Most metals' empty p shells aren't projected on, so their neighbours' counts and shares take in part of that weight.", "The remaining notes are on the crystal's structure and ground state.", "Another structure of this formula, one from the Materials Project in space group P2_1/c, lies 21 meV per atom below the crystal."]}, "run_times": {"this_property": ["Our DFT code, r²SCAN single point with density of states (24 atoms, 5×5×5 k-mesh, 11×11×11 k-mesh for the density of states): 18 s on 16 vCPUs (AMD EPYC)."]}}